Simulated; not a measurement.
{"formula": "LaCeMn2Sb2O2", "space_group": "P4mm", "property": "effective masses", "method": {"name": "r²SCAN without spin–orbit coupling or phonons, as the bare bands' conductivity masses, averaged over each edge's carriers at 300 K", "program": "The DFT code and BoltzTraP2 26.3.1", "known_error": "We have no test on magnets or on bands as narrow as its holes', whose masses depend strongly on the functional, and whose real carriers often hop as small polarons."}, "notes": ["A carrier's mass is the harmonic mean over directions.", "The distance to the next band is the least at one k-point, among the states within 0.1 eV of the edge.", "The masses are averaged over magnetic domains.", "A density-of-states mass is that of one band with both spins which would hold as many carriers.", "Spin–orbit coupling on its heavy atoms can change the masses markedly.", "The moments are held in their order, which a real crystal may have lost at 300 K. Another order, even of nearly the same energy, can halve or double a heavy mass.", "Values are capped at 50 mₑ. A heavier mass is only rough, and the interpolation's noise can make it far too light.", "The remaining notes are on the crystal's structure and ground state.", "r²SCAN leaves the 4f electron of trivalent Ce at the Fermi level, which can make an insulator a metal. A partly filled 4f shell has several states in r²SCAN, and a calculation can end in one that is up to 0.1 eV per atom above the lowest.", "Beside the open 4f shell of trivalent Ce, Eu or Yb, the gap in r²SCAN usually opens at the 4f levels, and was 4 to 8 times too narrow in our tests on five oxides.", "r²SCAN can choose the wrong magnetic order, or give one to a crystal that really has none."], "caution": "Some of these results are doubtful; see the notes after them.", "structure": {"cell": {"a": 4.229, "c": 9.557}, "sites": [["La", "1a", 0, 0, 0], ["Ce", "1b", 0.5, 0.5, 0.2368], ["Mn", "2c", 0.5, 0, 0.6168], ["Sb", "1a", 0, 0, 0.4375], ["Sb", "1b", 0.5, 0.5, 0.7965], ["O", "2c", 0.5, 0, 0.1206]], "relaxed_in": "r²SCAN", "starting_structure": "a calculated one from the Open Quantum Materials Database"}, "values": {"electron_mass_mₑ": 2.6, "electron_masses_by_direction_mₑ": {"in the ab plane": 2.5, "along c": 2.8}, "electron_density_of_states_mass_mₑ": 2.4, "effective_density_of_conduction_states_at_300_K_per_cm3": 9.2e+19, "conduction_bottom_at": "M", "distance_to_the_next_conduction_band_of_its_spin_eV": 0.01, "distance_to_the_conduction_bottom_of_the_other_spin_eV": 0.03, "hole_mass_mₑ": 9.1, "hole_masses_by_direction_mₑ": {"in the ab plane": 6.2, "along c": "over 50"}, "hole_density_of_states_mass_mₑ": 4.5, "effective_density_of_valence_states_at_300_K_per_cm3": 2.4e+20, "valence_top_at": "Γ", "distance_to_the_next_valence_band_of_its_spin_eV": 0.42, "distance_to_the_valence_top_of_the_other_spin_eV": 0.45}, "ground_state": {"method": "r²SCAN", "program": "dft", "energy_above_hull_meV_per_atom": 0, "magnetic_order": "ferrimagnetic", "kind_of_order_is_decided_in_this_method": false}, "notes_on_the_results": {"notes": ["Holes, whose edge lies at Γ: 6.18 mₑ in the ab plane and 170 along c, with a harmonic mean of 9.11. Their density-of-states mass, that of one band with both spins which would hold as many carriers as all their valleys do, is 4.46 mₑ. At the edge's own wavevector, the next band of its spin lies 0.46 eV lower. Among the states within 0.1 eV of the edge, that vertical distance falls to about 0.42 eV. The other spin's edge lies about 0.45 eV lower.", "HSE06 puts the valence top in the other spin, so the holes' masses may differ from these.", "The gap of these bands, 0.22 eV, is well under HSE06's, 1.15, but HSE06 can overstate the gaps of such compounds, so either may be the nearer.", "The real crystal may be a metal, without these band edges.", "The conduction band may be cerium's 4f, which r²SCAN misplaces.", "The remaining notes are on the crystal's structure and ground state.", "The magnetic order is undecided, since most of the net moment is that of Ce spins, alone or in chains or layers, on which the other spins' couplings largely cancel, and no order was obtained that differs only in that these alternate.", "In its magnetic order, a distortion shifts atoms by up to 0.01 Å, which is averaged out in the structure that is given."]}, "run_times": {"this_property": ["r²SCAN single point with band energies, 5 runs (8 atoms, 252 k-points, spin-polarised): from 27 s (bands at 64 k-points) to 76 s (bands at 320 k-points) on 16 vCPUs, summing to 4.4 min.", "BoltzTraP2, band interpolation and Boltzmann transport (8 atoms, 8 bands, 368 irreducible k-points): 5 s on 4 vCPUs (Intel Xeon).", "Together these used 70 vCPU-minutes."]}}